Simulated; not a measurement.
{"formula": "BaPdIn3", "space_group": "I4mm", "property": "optical response and colour of a metal", "method": {"name": "r²SCAN", "program": "dft", "known_error": "In our tests on 21 metals, its reflectance near 633 nm missed the measured one by 4 percentage points in the median, but by 19 to 28 in copper, TiN and AuAl₂, and in an earlier test by 38 in VN."}, "notes": ["The spectrum is that of independent particles, without local fields or spin–orbit coupling. The free electrons' damping isn't calculated, but taken as 0.1 eV. The transitions between bands are smeared by 0.1 eV, and their lifetimes, which would smooth peaks and dips, are left out.", "A reflectance is a flat surface's at normal incidence, and the colour is that of its mirror reflection in daylight. They and ε are means over polarisations. The film is free-standing and has that mean ε, and the sunlight is AM1.5G. The sphere is far smaller than the wavelength, and a value for a range is a mean over photon energy. The dip is the lowest clear local minimum from 390 to 750 nm, and its place is only rough.", "The lowest plasmon is taken as the first energy at which ε₁ rises through zero with an ε₂ under 2, or under 5 if that zero is sharp. The strongest peak of energy loss can lie far higher. Over 8 eV ε₁ often grazes zero, so the plasmon can be many eV wide, and another zero could have counted. Its energy hasn't been tested against measurement."], "values": {"unscreened_plasma_energy_of_free_electrons_eV": 5.0, "least_unscreened_plasma_energy_over_polarisations_eV": 4.44, "polarisation_of_plasmon_and_onset": "across c", "lowest_plasmon_eV": 10.18, "interband_onset_eV": null, "reflectance_percent": {"450 nm": 45, "550 nm": 58, "633 nm": 69, "650 nm": 69}, "permittivity_at_633_nm": {"ε1": -11, "ε2": 12}, "dip_in_reflectance": {"wavelength_nm": 440, "reflectance_percent": 45}, "interband_ε2": {"0.5 eV": 32, "0.75 eV": 32, "1 eV": 40, "1.25 eV": 32, "1.5 eV": 28, "2 eV": 11, "3 eV": 9.5, "5 eV": 5.2}, "plasmonic_quality_−ε1/ε2_at_633_nm": 0.96, "colour_CIELAB": {"L*": 81, "a*": 4, "b*": 13, "C*": 14}, "sunlight_absorbed_by_an_opaque_piece_percent": 35, "daylight_through_a_10_nm_film_percent": 40, "width_of_hyperbolic_range_eV": 0.0, "absorption_of_a_small_sphere_in_water_um2_per_um3": {"400 to 700 nm": 25, "700 to 1350 nm": 4.3}, "mean_interband_ε2_from_800_to_2500_nm": 33}, "structure": {"cell": {"a": 4.814, "c": 11.722}, "sites": [["Ba", "2a", 0, 0, 0], ["Pd", "2a", 0, 0, 0.3687], ["In", "2a", 0, 0, 0.5989], ["In", "4b", 0, 0.5, 0.2582]], "relaxed_in": "r²SCAN", "starting_structure": "a calculated one from the Open Quantum Materials Database"}, "ground_state": {"method": "r²SCAN", "program": "dft", "energy_above_hull_meV_per_atom": 8, "magnetic_order": "none"}, "notes_on_the_results": {"notes": ["The free electrons' plasma energy is 5.00 eV (5.3 across c and 4.4 along c). The plasmon is given for light polarised across c, where the crystal conducts best. With the transitions between bands, the lowest plasmon lies at 10.18 eV, where that polarisation's ε₁ rises through zero and ε₂, with the free electrons' part, is 0.74.", "Up to 8 eV, the mean ε₂ of the transitions between bands has local peaks of 43 at 1.0 eV and 9.7 at 3.2 eV. For light polarised across c, the ε₂ of the transitions between bands is already over 1 at 0.3 eV, the lowest energy that is looked at, so no onset is given. A clear window, in which it stays under 1 just above the plasmon, is looked for only where the plasmon lies under 5 eV.", "At 633 nm, depending on the polarisation, it reflects 71% across c and 63% along c, a contrast of 9 points by the unrounded values.", "The absorption of a small sphere of it in water has no strong, clear peak between 0.5 and 5 eV, but rises to 93 μm² per μm³ by 5 eV. The sphere's plasmon needs ε₁ near −3.5 and a small ε₂.", "From 2.37 eV to 3.39 eV, ε₁ is negative for one polarisation and positive for another, and that is the widest of several such stretches. But to count as hyperbolic it has to be larger in size than ε₂ in both, and no such range is 0.05 eV wide. Within that stretch it comes nearest at 2.60 eV, where ε is −4.5 + 7.6i across c and 2.7 + 8.7i along c.", "The remaining notes are on the crystal's structure and ground state.", "Another structure of this formula, one from Alexandria in space group Cmcm, lies 7 meV per atom below the crystal."]}, "run_times": {"this_property": ["r²SCAN single point with independent-particle optics (5 atoms, 512 k-points, 83 bands, k·p interpolation between the k-points): 61 s on 4 vCPUs (AMD EPYC)."]}}